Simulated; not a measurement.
{"formula": "LaTi(PO4)2", "space_group": "C2", "property": "magnetic ground state among collinear orders", "method": {"name": "r²SCAN+U (U = 1.4 eV on Ti)", "program": "dft", "known_error": "On oxides and halides with a U in our tests, it told rightly whether a magnet has a net moment or is an antiferromagnet in 158 of 184, missed measured ordered moments by 0.3 μB on average, and gave an order to 10 of 11 that really have none. Its competing phases and elements may have used one too. Put on one zero, their energies agreed within 0.13 meV per atom in nine of ten, but about one magnetic run in fifty ended in another state."}, "notes": ["The moments are spins alone, and a site's is that within a sphere whose radius is about 0.4 of its atom's shortest bond.", "A U can give moments to a compound with one d electron that really has none, as it does the metal SrVO₃, and VO₂, whose ions really pair."], "caution": "Some of these results are doubtful; see the notes after them.", "values": {"magnetic_order": "antiferromagnetic", "kind_of_order_is_decided_in_this_method": true, "net_moment_μB_per_formula_unit": 0.0, "site_moments_μB": {"Ti": [0.69, -0.69]}, "list_of_orders": [{"order": "the ground state's order (spins opposed in half of the Ti–Ti pairs at 4.79 Å and none at 7.36 Å)", "energy_meV_per_magnetic_atom": -0.5}, {"order": "spins opposed in half of the Ti–Ti pairs at 4.79 Å and all at 7.36 Å", "energy_meV_per_magnetic_atom": -0.5}, {"order": "parallel spins", "energy_meV_per_magnetic_atom": 0}, {"order": "spins opposed in none of the Ti–Ti pairs at 4.79 Å and all at 7.36 Å", "energy_meV_per_magnetic_atom": 0.0}, {"order": "spins opposed in all of the Ti–Ti pairs at 4.79 Å and none at 7.36 Å", "energy_meV_per_magnetic_atom": 0.2}]}, "structure": {"cell": {"a": 8.006, "b": 5.265, "c": 7.361, "beta": 93.81}, "sites": [["La", "2a", 0, 0, 0], ["Ti", "2b", 0, 0.9575, 0.5], ["P", "4c", 0.1325, 0.4532, 0.2735], ["O", "4c", 0.0076, 0.2316, 0.2935], ["O", "4c", 0.0427, 0.7129, 0.2741], ["O", "4c", 0.2026, 0.4109, 0.0858], ["O", "4c", 0.2371, 0.9418, 0.5677]], "relaxed_in": "r²SCAN+U (U = 1.4 eV on Ti)", "starting_structure": "a calculated one from the Alexandria database"}, "ground_state": {"method": "r²SCAN+U", "program": "dft", "energy_above_hull_meV_per_atom": 25}, "notes_on_the_results": {"notes": ["By their coarse meshes of k-points, the list's energies can be several meV off.", "The lowest orders that were compared lie within 1 meV per magnetic atom of each other, so in this method the crystal would order only below about 10 K, if at all, unless other pairs of spins couple more strongly.", "Spins are opposed in half of the Ti–Ti pairs at 4.79 Å and in all at 5.26 Å. The spins form alternating (110) layers, 4.4 Å apart.", "This is the lowest state found from seven collinear starts. The list's distances and energies, per Ti, are from rougher runs with fewer k-points, on the structure relaxed from parallel spins. With the full k-points, and relaxed only where that promised a gain, this state lies 0.5 meV per Ti below parallel spins. Relaxing this order promised next to no gain, so its structure is the one to which the parallel start relaxed. The list leaves out further states, from +0.2 up.", "The electrons with a U may settle in several states, and this is the lowest that a search found in this cell."]}}